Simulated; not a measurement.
{"material": "amorphous Al₀.₈Si₀.₂O₁.₃₇N₀.₁₅ on GaAs", "family": "amorphous insulators on silicon, germanium and other cubic channels", "design": {"channel": "GaAs", "host": "Al", "guest": "Si", "share": 0.2, "nitrogen": 0.1}, "what": "one periodic stack of amorphous Al₀.₈Si₀.₂O₁.₃₇N₀.₁₅ and GaAs(001), with two interfaces", "formula": "Al48Ga48As40N10O93Si12", "method": "A stack is periodic, with two abrupt interfaces on GaAs(001), and has no native oxide, interlayer, hydrogen or fixed charge. Both of the channel's faces end in Ga. The insulator has just enough extra anions to take the electrons of the faces' cut bonds. The insulator was melted and quenched between the faces by the learned potential PET-MAD, with every mass set to 25 u, under restraints that keep the channel whole, its back bonds free of anions, the anions apart and the film unpolarised. Then r²SCAN relaxed it for up to about eight steps at one k-point, with the channel's inner planes held, and lined up the two sides by the potentials at their atoms. The insulator's edges are medians over 6 cells of the glass alone, which PET-MAD quenched and r²SCAN relaxed. They are from PBE0 with 1/ε∞ of exact exchange, in one snapshot of PET-MAD's zero-point and 300 K vibrations. The channel's edges are HSE06's at r²SCAN's lattice, with the valence edge raised as spin–orbit coupling raises r²SCAN's. The code is our DFT code, but for the channel's lattice and spin–orbit shift and the glass's ε∞, which are VASP's.", "check_against_measurements": {"summary": "This method failed its check, against internal photoemission from one group on 12 channels and photoemission from seven groups on silicon. Between channels, a change in the insulator's conduction edge over the channel's valence edge was 0.68 eV off (root mean square), where 0.5 was allowed and predicting no change gives 0.70. A change of insulator was 0.69 eV off for electrons, against 0.64, and 0.87 for holes, against 0.92. Without silica, both were about twice as far off as predicting no change. Against internal photoemission, the conduction edges of insulators other than silica lay 0.5 eV too low on silicon, on average, and 0.5 eV too high on germanium. Barriers for holes were 0.7 eV too high on average, and Al₂O₃'s and HfO₂'s on silicon 0.9 to 2.3 eV too high. Nine of the alloy channels weren't compared, SiGe among them. The channel's gap, which the barrier for electrons subtracts, is unchecked, as are the density, the permittivity and the bonds.", "properties": {}}, "caveats": ["The potential feels no long-range field, and it sets where the ions near the interface end up, and so the interface's dipole. Melting eight pairs again in r²SCAN moved their mean barriers by up to 0.7 eV, and the standard errors leave that out.", "A stack has a gap if r²SCAN gives it over 0.3 eV at its one k-point. The others are averaged in, and the mean is unsound if they are the majority.", "By our own rule, a cell is partly crystallised if its cations' strongest Bragg peak is over half a perfect crystal's. Glassy ones have 0.15 to 0.4 of it, and some lie between.", "The hybrid's gaps of these glasses can miss those of real films by about 2 eV either way. Silica's is 9.9 eV against a measured 8.9 (Afanas'ev and Stesmans, 2000)."], "against_photoemission": "This very pair wasn't compared. In the check's Al₂O₃ on GaAs, the insulator's conduction edge over the channel's valence edge is 0.12 eV below one group's measured value, and the barrier for holes is 1.19 eV above what follows from that group's gap of the insulator. Nitrogen moves the valence edge, and this design may miss by another amount.", "this_stack": {"electron_barrier_ev": 2.549, "hole_barrier_ev": 3.243, "r2scan_gap_at_one_k_point_ev": 1.485}, "mean_of_all_stacks": {"electron_barrier_ev": 2.447, "hole_barrier_ev": 3.341, "percent_with_a_gap": 100.0}, "partly_crystallised": false, "strongest_bragg_peak_of_the_cations": 0.197, "mean_atom_of_the_channel_faces": {"bonds_to_insulator_anions": 1.938, "bonds_to_insulator_cations": 0.125, "bonds_along_the_face": 0.0, "share_with_under_four_bonds": 0.188}, "largest_force_left_ev_angstrom": 0.047, "quench_ps": 13.8, "structure_from_learned_potential": {"lattice_angstrom": [[11.336, 0.0, 0.0], [0.0, 11.336, 0.0], [0.0, 0.0, 31.999]], "sites_fractional": [["Ga", 0.9856, 0.0033, 0.433], ["Ga", 0.2588, 0.2648, 0.4404], ["Ga", 0.9699, 0.4517, 0.4482], ["Ga", 0.2355, 0.7733, 0.4604], ["Ga", 0.548, 0.0603, 0.4447], ["Ga", 0.7491, 0.262, 0.4405], ["Ga", 0.4628, 0.4785, 0.4463], ["Ga", 0.7117, 0.7437, 0.4395], ["As", 0.1182, 0.3754, 0.3982], ["As", 0.3858, 0.1347, 0.3994], ["As", 0.1336, 0.8789, 0.4012], ["As", 0.3734, 0.6437, 0.4053], ["As", 0.6134, 0.3827, 0.3994], ["As", 0.8702, 0.1369, 0.3938], ["As", 0.6246, 0.8953, 0.3978], ["As", 0.8728, 0.6243, 0.4072], ["Ga", 0.0028, 0.2522, 0.3519], ["Ga", 0.2556, 0.004, 0.3554], ["Ga", 0.9998, 0.7483, 0.3576], ["Ga", 0.2551, 0.5104, 0.3577], ["Ga", 0.5026, 0.2551, 0.353], ["Ga", 0.753, 0.0023, 0.352], ["Ga", 0.5007, 0.751, 0.3561], ["Ga", 0.7482, 0.5055, 0.357], ["As", 0.125, 0.125, 0.31], ["As", 0.375, 0.375, 0.31], ["As", 0.125, 0.625, 0.31], ["As", 0.375, 0.875, 0.31], ["As", 0.625, 0.125, 0.31], ["As", 0.875, 0.375, 0.31], ["As", 0.625, 0.625, 0.31], ["As", 0.875, 0.875, 0.31], ["Ga", 0.0, 0.0, 0.2657], ["Ga", 0.25, 0.25, 0.2657], ["Ga", 0.0, 0.5, 0.2657], ["Ga", 0.25, 0.75, 0.2657], ["Ga", 0.5, 0.0, 0.2657], ["Ga", 0.75, 0.25, 0.2657], ["Ga", 0.5, 0.5, 0.2657], ["Ga", 0.75, 0.75, 0.2657], ["As", 0.125, 0.375, 0.2214], ["As", 0.375, 0.125, 0.2214], ["As", 0.125, 0.875, 0.2214], ["As", 0.375, 0.625, 0.2214], ["As", 0.625, 0.375, 0.2214], ["As", 0.875, 0.125, 0.2214], ["As", 0.625, 0.875, 0.2214], ["As", 0.875, 0.625, 0.2214], ["Ga", 0.0, 0.25, 0.1771], ["Ga", 0.25, 0.0, 0.1771], ["Ga", 0.0, 0.75, 0.1771], ["Ga", 0.25, 0.5, 0.1771], ["Ga", 0.5, 0.25, 0.1771], ["Ga", 0.75, 0.0, 0.1771], ["Ga", 0.5, 0.75, 0.1771], ["Ga", 0.75, 0.5, 0.1771], ["As", 0.125, 0.125, 0.1329], ["As", 0.375, 0.375, 0.1329], ["As", 0.125, 0.625, 0.1329], ["As", 0.375, 0.875, 0.1329], ["As", 0.625, 0.125, 0.1329], ["As", 0.875, 0.375, 0.1329], ["As", 0.625, 0.625, 0.1329], ["As", 0.875, 0.875, 0.1329], ["Ga", 0.0035, 0.9987, 0.0897], ["Ga", 0.2558, 0.25, 0.0895], ["Ga", 0.0052, 0.5071, 0.0872], ["Ga", 0.2497, 0.7477, 0.0858], ["Ga", 0.5019, 0.999, 0.0889], ["Ga", 0.751, 0.2485, 0.0915], ["Ga", 0.4915, 0.5115, 0.0866], ["Ga", 0.7514, 0.7459, 0.0881], ["As", 0.1441, 0.3825, 0.0469], ["As", 0.3826, 0.1298, 0.0426], ["As", 0.1288, 0.8923, 0.0408], ["As", 0.3635, 0.6238, 0.0381], ["As", 0.6364, 0.3783, 0.0464], ["As", 0.8798, 0.1274, 0.0484], ["As", 0.625, 0.8743, 0.0445], ["As", 0.8851, 0.6373, 0.0407], ["Ga", 0.0146, 0.2524, 0.0104], ["Ga", 0.2462, 0.03, 0.9948], ["Ga", 0.9823, 0.8003, 0.9957], ["Ga", 0.252, 0.4523, 0.9828], ["Ga", 0.5535, 0.2168, 0.0081], ["Ga", 0.7576, 0.0016, 0.0057], ["Ga", 0.4631, 0.7888, 0.0023], ["Ga", 0.7958, 0.466, 0.006], ["O", 0.7968, 0.3499, 0.6915], ["O", 0.0695, 0.3156, 0.9148], ["O", 0.5123, 0.6607, 0.5612], ["N", 0.3836, 0.6896, 0.7254], ["O", 0.9171, 0.7721, 0.5348], ["O", 0.8164, 0.7653, 0.6802], ["Si", 0.189, 0.3482, 0.676], ["O", 0.1132, 0.0417, 0.6425], ["O", 0.5361, 0.7254, 0.956], ["O", 0.6432, 0.3164, 0.5641], ["O", 0.0748, 0.9612, 0.5658], ["Al", 0.0031, 0.4345, 0.9405], ["Al", 0.8518, 0.5195, 0.8409], ["O", 0.0214, 0.3877, 0.7445], ["O", 0.2057, 0.1934, 0.8747], ["Al", 0.6289, 0.7927, 0.9171], ["Al", 0.93, 0.369, 0.7889], ["Al", 0.9482, 0.3274, 0.6998], ["Al", 0.1817, 0.6494, 0.9308], ["Al", 0.5944, 0.7735, 0.5922], ["Si", 0.8489, 0.641, 0.7004], ["O", 0.032, 0.821, 0.6267], ["Al", 0.2508, 0.6094, 0.6905], ["Al", 0.1256, 0.3299, 0.8596], ["O", 0.2561, 0.781, 0.5791], ["Al", 0.3528, 0.6777, 0.5496], ["O", 0.294, 0.7793, 0.663], ["Al", 0.9624, 0.711, 0.9016], ["O", 0.5431, 0.8884, 0.5592], ["Al", 0.3182, 0.9082, 0.9225], ["Al", 0.3066, 0.0276, 0.7582], ["O", 0.4353, 0.128, 0.8395], ["Si", 0.9004, 0.8174, 0.8338], ["O", 0.152, 0.8645, 0.5024], ["O", 0.1263, 0.1667, 0.9814], ["O", 0.6586, 0.1195, 0.9784], ["O", 0.0545, 0.0379, 0.7422], ["Al", 0.6792, 0.4892, 0.7583], ["O", 0.2112, 0.0656, 0.8027], ["O", 0.7078, 0.4992, 0.9603], ["Al", 0.1159, 0.5489, 0.8433], ["N", 0.5773, 0.3538, 0.6586], ["O", 0.8862, 0.352, 0.5531], ["O", 0.148, 0.7163, 0.7203], ["O", 0.7281, 0.5003, 0.8764], ["O", 0.8091, 0.4809, 0.7891], ["O", 0.4414, 0.3583, 0.8566], ["Al", 0.0479, 0.7027, 0.7636], ["Si", 0.4249, 0.6205, 0.7721], ["O", 0.4256, 0.4066, 0.5832], ["O", 0.2015, 0.3315, 0.8002], ["N", 0.6101, 0.726, 0.4833], ["O", 0.7209, 0.5595, 0.7068], ["Al", 0.33, 0.4026, 0.8225], ["Si", 0.2991, 0.1762, 0.5279], ["O", 0.1523, 0.6089, 0.6437], ["O", 0.8057, 0.9901, 0.7434], ["N", 0.2346, 0.458, 0.8659], ["O", 0.5594, 0.5699, 0.773], ["Al", 0.4382, 0.6559, 0.9181], ["O", 0.6901, 0.9332, 0.9179], ["O", 0.7535, 0.5905, 0.5361], ["O", 0.2784, 0.5409, 0.543], ["O", 0.9493, 0.5853, 0.5797], ["O", 0.3647, 0.7788, 0.5064], ["O", 0.9334, 0.9773, 0.484], ["O", 0.1884, 0.2244, 0.6992], ["O", 0.6239, 0.2784, 0.9134], ["O", 0.6512, 0.1623, 0.4675], ["Al", 0.5089, 0.3489, 0.5404], ["O", 0.5307, 0.9269, 0.8067], ["Al", 0.0274, 0.5211, 0.6296], ["Al", 0.3604, 0.4316, 0.9027], ["O", 0.1065, 0.4419, 0.5878], ["Si", 0.024, 0.9673, 0.6149], ["Al", 0.2596, 0.405, 0.5811], ["O", 0.442, 0.21, 0.5257], ["O", 0.322, 0.5575, 0.942], ["O", 0.5395, 0.1117, 0.5951], ["O", 0.7729, 0.8594, 0.8179], ["O", 0.0522, 0.3763, 0.6607], ["O", 0.7608, 0.4636, 0.6107], ["Al", 0.6089, 0.6014, 0.5188], ["Si", 0.774, 0.3471, 0.5819], ["O", 0.9104, 0.5508, 0.9201], ["O", 0.1203, 0.5805, 0.7888], ["O", 0.2982, 0.7539, 0.9198], ["O", 0.9314, 0.1689, 0.6917], ["Al", 0.4404, 0.8322, 0.838], ["O", 0.318, 0.4058, 0.4686], ["O", 0.3202, 0.0381, 0.5492], ["O", 0.1004, 0.6542, 0.8823], ["Al", 0.5935, 0.3868, 0.874], ["O", 0.7541, 0.703, 0.9194], ["Si", 0.8458, 0.6731, 0.5599], ["Al", 0.4396, 0.423, 0.6386], ["Al", 0.6192, 0.2118, 0.6225], ["O", 0.2626, 0.9873, 0.7068], ["N", 0.859, 0.2281, 0.7781], ["N", 0.654, 0.109, 0.7983], ["Al", 0.1894, 0.2092, 0.9312], ["N", 0.9201, 0.8667, 0.8853], ["Al", 0.2255, 0.9118, 0.5475], ["Al", 0.493, 0.0458, 0.5495], ["O", 0.0504, 0.7434, 0.9488], ["O", 0.2561, 0.879, 0.7715], ["O", 0.3947, 0.5638, 0.6559], ["N", 0.9922, 0.4268, 0.8393], ["O", 0.2356, 0.2705, 0.5565], ["Al", 0.1769, 0.7542, 0.627], ["O", 0.4402, 0.0947, 0.7589], ["O", 0.1751, 0.6306, 0.467], ["O", 0.3015, 0.3281, 0.9444], ["Al", 0.9073, 0.1013, 0.7442], ["Si", 0.8369, 0.9494, 0.9176], ["Al", 0.8529, 0.8312, 0.6348], ["Al", 0.2124, 0.5064, 0.493], ["Al", 0.4429, 0.707, 0.6711], ["Al", 0.7003, 0.1571, 0.926], ["O", 0.513, 0.768, 0.8818], ["Al", 0.1385, 0.0777, 0.6946], ["O", 0.2193, 0.4593, 0.7091], ["O", 0.3763, 0.9089, 0.9761], ["O", 0.2317, 0.1626, 0.4842], ["N", 0.0176, 0.8294, 0.8005], ["O", 0.554, 0.7665, 0.6431], ["O", 0.5336, 0.4692, 0.5031], ["O", 0.9139, 0.5571, 0.6662], ["O", 0.2495, 0.047, 0.9358], ["Al", 0.5134, 0.8374, 0.5055], ["Si", 0.5119, 0.0736, 0.8024], ["O", 0.7822, 0.2286, 0.6129], ["Al", 0.8266, 0.1201, 0.6519], ["O", 0.2853, 0.3643, 0.6389], ["O", 0.9146, 0.6537, 0.7436], ["Si", 0.714, 0.243, 0.7938], ["O", 0.6796, 0.3259, 0.8321], ["O", 0.8936, 0.6708, 0.8472], ["Al", 0.2924, 0.0842, 0.8498], ["Al", 0.0032, 0.8887, 0.5189], ["O", 0.6452, 0.3262, 0.753], ["Al", 0.2698, 0.8201, 0.7202], ["O", 0.8512, 0.3606, 0.4655], ["O", 0.8675, 0.915, 0.9697], ["O", 0.4998, 0.9893, 0.4943], ["O", 0.6789, 0.1398, 0.6727], ["Si", 0.7628, 0.5616, 0.9209], ["Al", 0.6571, 0.2708, 0.7014], ["Al", 0.1146, 0.9468, 0.7853], ["O", 0.0631, 0.4554, 0.4998], ["O", 0.1155, 0.5245, 0.9608], ["O", 0.4001, 0.706, 0.8113], ["O", 0.8367, 0.0941, 0.9156], ["Al", 0.7155, 0.9646, 0.7855], ["O", 0.5006, 0.5152, 0.9021], ["O", 0.7642, 0.7519, 0.5951], ["Al", 0.1696, 0.4448, 0.7631], ["N", 0.8793, 0.987, 0.6258], ["Al", 0.7206, 0.4579, 0.662], ["Al", 0.9981, 0.4517, 0.5492], ["O", 0.9181, 0.369, 0.9818], ["O", 0.3418, 0.4986, 0.7787], ["O", 0.3376, 0.9347, 0.8673]]}, "structure_after_r2scan": {"lattice_angstrom": [[11.336, 0.0, 0.0], [0.0, 11.336, 0.0], [0.0, 0.0, 31.999]], "sites_fractional": [["Ga", 0.9782, 0.9955, 0.4338], ["Ga", 0.2513, 0.2513, 0.4382], ["Ga", 0.9665, 0.4462, 0.4461], ["Ga", 0.214, 0.7516, 0.4516], ["Ga", 0.5449, 0.0488, 0.4449], ["Ga", 0.7404, 0.2593, 0.4405], ["Ga", 0.4538, 0.4663, 0.4453], ["Ga", 0.707, 0.7336, 0.4407], ["As", 0.1152, 0.3698, 0.3967], ["As", 0.3854, 0.1279, 0.3989], ["As", 0.1242, 0.8779, 0.3979], ["As", 0.3717, 0.6381, 0.4054], ["As", 0.6078, 0.3807, 0.3984], ["As", 0.8679, 0.135, 0.3953], ["As", 0.6255, 0.889, 0.3982], ["As", 0.8698, 0.6205, 0.4069], ["Ga", 0.9988, 0.2478, 0.3517], ["Ga", 0.2549, 0.0031, 0.3549], ["Ga", 0.9939, 0.7451, 0.3565], ["Ga", 0.2521, 0.507, 0.3576], ["Ga", 0.5, 0.2514, 0.3526], ["Ga", 0.7522, 0.0007, 0.3526], ["Ga", 0.4999, 0.7501, 0.3564], ["Ga", 0.746, 0.5031, 0.3568], ["As", 0.125, 0.125, 0.31], ["As", 0.375, 0.375, 0.31], ["As", 0.125, 0.625, 0.31], ["As", 0.375, 0.875, 0.31], ["As", 0.625, 0.125, 0.31], ["As", 0.875, 0.375, 0.31], ["As", 0.625, 0.625, 0.31], ["As", 0.875, 0.875, 0.31], ["Ga", 0.0, 0.0, 0.2657], ["Ga", 0.25, 0.25, 0.2657], ["Ga", 0.0, 0.5, 0.2657], ["Ga", 0.25, 0.75, 0.2657], ["Ga", 0.5, 0.0, 0.2657], ["Ga", 0.75, 0.25, 0.2657], ["Ga", 0.5, 0.5, 0.2657], ["Ga", 0.75, 0.75, 0.2657], ["As", 0.125, 0.375, 0.2214], ["As", 0.375, 0.125, 0.2214], ["As", 0.125, 0.875, 0.2214], ["As", 0.375, 0.625, 0.2214], ["As", 0.625, 0.375, 0.2214], ["As", 0.875, 0.125, 0.2214], ["As", 0.625, 0.875, 0.2214], ["As", 0.875, 0.625, 0.2214], ["Ga", 0.0, 0.25, 0.1771], ["Ga", 0.25, 0.0, 0.1771], ["Ga", 0.0, 0.75, 0.1771], ["Ga", 0.25, 0.5, 0.1771], ["Ga", 0.5, 0.25, 0.1771], ["Ga", 0.75, 0.0, 0.1771], ["Ga", 0.5, 0.75, 0.1771], ["Ga", 0.75, 0.5, 0.1771], ["As", 0.125, 0.125, 0.1329], ["As", 0.375, 0.375, 0.1329], ["As", 0.125, 0.625, 0.1329], ["As", 0.375, 0.875, 0.1329], ["As", 0.625, 0.125, 0.1329], ["As", 0.875, 0.375, 0.1329], ["As", 0.625, 0.625, 0.1329], ["As", 0.875, 0.875, 0.1329], ["Ga", 0.0054, 0.9944, 0.0896], ["Ga", 0.2592, 0.2457, 0.0888], ["Ga", 0.0053, 0.5055, 0.0865], ["Ga", 0.2501, 0.7456, 0.0861], ["Ga", 0.5029, 0.9965, 0.0882], ["Ga", 0.7523, 0.245, 0.0913], ["Ga", 0.4908, 0.5103, 0.0868], ["Ga", 0.7509, 0.7438, 0.0875], ["As", 0.1393, 0.3723, 0.0461], ["As", 0.3795, 0.1208, 0.0405], ["As", 0.1235, 0.8804, 0.0399], ["As", 0.3562, 0.6146, 0.0392], ["As", 0.6306, 0.369, 0.0469], ["As", 0.8739, 0.1154, 0.0485], ["As", 0.6193, 0.865, 0.0434], ["As", 0.8782, 0.6265, 0.0395], ["Ga", 0.0087, 0.2365, 0.0109], ["Ga", 0.2406, 0.014, 0.9939], ["Ga", 0.9752, 0.7845, 0.9946], ["Ga", 0.2358, 0.4226, 0.9793], ["Ga", 0.5518, 0.2078, 0.0065], ["Ga", 0.7541, 0.988, 0.0048], ["Ga", 0.4558, 0.7745, 0.0024], ["Ga", 0.7886, 0.4508, 0.0056], ["O", 0.7893, 0.3197, 0.6882], ["O", 0.053, 0.2895, 0.9136], ["O", 0.5051, 0.6359, 0.5598], ["N", 0.3679, 0.66, 0.7237], ["O", 0.9093, 0.7431, 0.532], ["O", 0.8037, 0.7388, 0.678], ["Si", 0.1741, 0.3192, 0.6739], ["O", 0.0998, 0.0079, 0.6408], ["O", 0.5234, 0.7003, 0.9568], ["O", 0.6374, 0.2899, 0.5534], ["O", 0.0674, 0.9291, 0.5628], ["Al", 0.988, 0.4094, 0.939], ["Al", 0.8353, 0.491, 0.8392], ["O", 0.0072, 0.3563, 0.7431], ["O", 0.1861, 0.1648, 0.8731], ["Al", 0.6144, 0.7666, 0.9173], ["Al", 0.9137, 0.3398, 0.7871], ["Al", 0.9379, 0.2903, 0.6989], ["Al", 0.1664, 0.6258, 0.9301], ["Al", 0.585, 0.7481, 0.5914], ["Si", 0.8314, 0.613, 0.6977], ["O", 0.0162, 0.7898, 0.6239], ["Al", 0.2349, 0.58, 0.6887], ["Al", 0.1084, 0.3019, 0.8582], ["O", 0.242, 0.748, 0.5782], ["Al", 0.3454, 0.6514, 0.5503], ["O", 0.2768, 0.7467, 0.6616], ["Al", 0.9477, 0.6842, 0.9009], ["O", 0.5385, 0.8667, 0.559], ["Al", 0.3057, 0.8838, 0.9225], ["Al", 0.2866, 0.9943, 0.758], ["O", 0.4148, 0.0999, 0.8389], ["Si", 0.8817, 0.7878, 0.8326], ["O", 0.1408, 0.8352, 0.4974], ["O", 0.119, 0.1499, 0.9813], ["O", 0.6564, 0.1073, 0.978], ["O", 0.0361, 0.0059, 0.7408], ["Al", 0.6644, 0.4618, 0.756], ["O", 0.1915, 0.0318, 0.8025], ["O", 0.6973, 0.4714, 0.9596], ["Al", 0.0985, 0.5211, 0.8422], ["N", 0.5675, 0.3246, 0.6554], ["O", 0.881, 0.3134, 0.5505], ["O", 0.1318, 0.6853, 0.7187], ["O", 0.7133, 0.4721, 0.8752], ["O", 0.7942, 0.4534, 0.7869], ["O", 0.4267, 0.3343, 0.8546], ["Al", 0.0321, 0.6721, 0.762], ["Si", 0.4098, 0.5928, 0.7704], ["O", 0.4139, 0.3762, 0.5808], ["O", 0.1865, 0.3023, 0.7984], ["N", 0.5954, 0.7042, 0.4807], ["O", 0.7064, 0.5302, 0.7044], ["Al", 0.3132, 0.3745, 0.8208], ["Si", 0.2866, 0.1483, 0.5239], ["O", 0.1324, 0.5793, 0.6428], ["O", 0.7836, 0.9593, 0.744], ["N", 0.2181, 0.43, 0.864], ["O", 0.5445, 0.5425, 0.7702], ["Al", 0.4243, 0.6297, 0.9195], ["O", 0.6773, 0.9061, 0.9189], ["O", 0.7451, 0.5663, 0.5315], ["O", 0.2697, 0.5171, 0.541], ["O", 0.9364, 0.5533, 0.5768], ["O", 0.354, 0.7698, 0.512], ["O", 0.9207, 0.947, 0.4817], ["O", 0.1676, 0.1945, 0.6965], ["O", 0.6098, 0.2543, 0.9112], ["O", 0.6441, 0.1559, 0.4661], ["Al", 0.4975, 0.3232, 0.5368], ["O", 0.5177, 0.8998, 0.8071], ["Al", 0.0113, 0.4903, 0.6268], ["Al", 0.3458, 0.4064, 0.9004], ["O", 0.0953, 0.4124, 0.5858], ["Si", 0.0128, 0.9374, 0.611], ["Al", 0.248, 0.3737, 0.5791], ["O", 0.4283, 0.186, 0.5212], ["O", 0.3075, 0.5301, 0.9411], ["O", 0.5206, 0.0932, 0.5929], ["O", 0.7531, 0.8292, 0.8176], ["O", 0.0363, 0.3493, 0.6592], ["O", 0.7482, 0.4269, 0.605], ["Al", 0.5993, 0.5784, 0.5166], ["Si", 0.7615, 0.3107, 0.5762], ["O", 0.8958, 0.5253, 0.9186], ["O", 0.1036, 0.5502, 0.7874], ["O", 0.2846, 0.7296, 0.9219], ["O", 0.9167, 0.1337, 0.6895], ["Al", 0.4266, 0.8031, 0.8381], ["O", 0.3104, 0.3909, 0.4658], ["O", 0.3101, 0.0097, 0.5436], ["O", 0.086, 0.6276, 0.8812], ["Al", 0.578, 0.3616, 0.872], ["O", 0.7381, 0.6754, 0.918], ["Si", 0.8365, 0.6451, 0.557], ["Al", 0.429, 0.3937, 0.6363], ["Al", 0.6036, 0.1818, 0.6232], ["O", 0.2452, 0.9563, 0.706], ["N", 0.8411, 0.1996, 0.7752], ["N", 0.6344, 0.0839, 0.7971], ["Al", 0.1742, 0.1837, 0.9296], ["N", 0.9037, 0.8384, 0.8839], ["Al", 0.2318, 0.8697, 0.5402], ["Al", 0.4818, 0.0235, 0.5476], ["O", 0.0366, 0.7196, 0.9478], ["O", 0.2355, 0.846, 0.7701], ["O", 0.3791, 0.5344, 0.653], ["N", 0.9753, 0.3979, 0.8376], ["O", 0.2228, 0.2414, 0.5532], ["Al", 0.1607, 0.7235, 0.6251], ["O", 0.4199, 0.0611, 0.7588], ["O", 0.1637, 0.6068, 0.4624], ["O", 0.2877, 0.3012, 0.9413], ["Al", 0.8874, 0.0677, 0.7428], ["Si", 0.8233, 0.9244, 0.9162], ["Al", 0.8447, 0.8018, 0.6322], ["Al", 0.2032, 0.4875, 0.4912], ["Al", 0.4278, 0.6766, 0.6696], ["Al", 0.6902, 0.1366, 0.9245], ["O", 0.4978, 0.741, 0.8822], ["Al", 0.1209, 0.0455, 0.693], ["O", 0.2052, 0.4288, 0.7074], ["O", 0.37, 0.8926, 0.9747], ["O", 0.2201, 0.141, 0.4795], ["N", 0.9974, 0.7977, 0.7986], ["O", 0.5392, 0.7366, 0.6416], ["O", 0.5208, 0.4491, 0.5008], ["O", 0.8845, 0.5262, 0.6604], ["O", 0.2342, 0.0225, 0.9345], ["Al", 0.5058, 0.8175, 0.5057], ["Si", 0.4931, 0.0466, 0.8022], ["O", 0.7628, 0.1939, 0.6084], ["Al", 0.8132, 0.0891, 0.6482], ["O", 0.2718, 0.334, 0.637], ["O", 0.9035, 0.6189, 0.7395], ["Si", 0.6962, 0.2165, 0.7914], ["O", 0.6616, 0.3023, 0.829], ["O", 0.8775, 0.6416, 0.8459], ["Al", 0.2728, 0.0536, 0.8495], ["Al", 0.9955, 0.8616, 0.517], ["O", 0.6316, 0.3002, 0.7499], ["Al", 0.2532, 0.7888, 0.7187], ["O", 0.8411, 0.364, 0.463], ["O", 0.8605, 0.8989, 0.9683], ["O", 0.5009, 0.9692, 0.4932], ["O", 0.6681, 0.1118, 0.6712], ["Si", 0.7483, 0.5345, 0.9195], ["Al", 0.6483, 0.2469, 0.6984], ["Al", 0.0947, 0.915, 0.7843], ["O", 0.0562, 0.4335, 0.498], ["O", 0.1009, 0.4989, 0.9583], ["O", 0.3884, 0.6792, 0.8097], ["O", 0.822, 0.0688, 0.9116], ["Al", 0.6921, 0.9355, 0.7862], ["O", 0.4858, 0.4905, 0.901], ["O", 0.7545, 0.7224, 0.5927], ["Al", 0.154, 0.4153, 0.7615], ["N", 0.8674, 0.9577, 0.6218], ["Al", 0.7275, 0.4336, 0.6577], ["Al", 0.9875, 0.4189, 0.5466], ["O", 0.908, 0.3494, 0.9821], ["O", 0.3265, 0.4712, 0.7773], ["O", 0.322, 0.9049, 0.8668]]}, "definitions": "The barrier for holes is the channel's valence edge less the insulator's, and that for electrons is the insulator's conduction edge less the channel's. By our own rule, the glass's valence edge passes over one filled level for every 20 anions, which in oxides usually puts it 0.2 to 0.7 eV under the highest, and with nitrogen can put it further. Its conduction edge passes over up to as many empty levels that are spread over fewer than ten atoms.", "run_times": ["r²SCAN and HSE06 on the channel's crystal in our DFT code (8 atoms): 46 s on 16 vCPUs (Intel Xeon).", "melt, quench and vibrations of the glass with PET-MAD, 6 runs (126 atoms): 1,116 to 2,886 s each on 4 vCPUs (AMD EPYC, Intel Xeon).", "r²SCAN relaxation of the glass in our DFT code, 6 runs (126 atoms): 120 to 196 s each on 16 vCPUs (AMD EPYC, Intel Xeon).", "levels of the glass in our DFT code, once with HSE06 and twice with dielectric-dependent PBE0, 6 runs (126 atoms): 139 to 372 s each on 16 vCPUs (AMD EPYC).", "melt and quench of the insulator on the channel with PET-MAD, 10 runs (251 atoms): 688 to 3,510 s each on 16 vCPUs (AMD EPYC, Intel Xeon).", "r²SCAN relaxation of the stack in our DFT code, 10 runs (251 atoms): 150 to 389 s each on 16 vCPUs (AMD EPYC, Intel Xeon)."]}